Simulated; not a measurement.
{"formula": "TiP", "space_group": "P6_3/mmc", "property": "optical response and colour of a metal", "method": {"name": "r²SCAN", "program": "dft", "known_error": "In our tests on 21 metals, its reflectance near 633 nm missed the measured one by 4 percentage points in the median, but by 19 to 28 in copper, TiN and AuAl₂, and in an earlier test by 38 in VN."}, "notes": ["The spectrum is that of independent particles, without local fields or spin–orbit coupling. The free electrons' damping isn't calculated, but taken as 0.1 eV. The transitions between bands are smeared by 0.1 eV, and their lifetimes, which would smooth peaks and dips, are left out.", "A reflectance is a flat surface's at normal incidence, and the colour is that of its mirror reflection in daylight. They and ε are means over polarisations. The film is free-standing and has that mean ε, and the sunlight is AM1.5G. The sphere is far smaller than the wavelength, and a value for a range is a mean over photon energy. The dip is the lowest clear local minimum from 390 to 750 nm, and its place is only rough.", "The lowest plasmon is taken as the first energy at which ε₁ rises through zero with an ε₂ under 2, or under 5 if that zero is sharp. The strongest peak of energy loss can lie far higher. Over 8 eV ε₁ often grazes zero, so the plasmon can be many eV wide, and another zero could have counted. Its energy hasn't been tested against measurement.", "The remaining notes are on the crystal's structure and ground state.", "A crystal with this formula and space group has been made, but this one began from another, predicted structure, and needn't have the same arrangement of atoms."], "values": {"unscreened_plasma_energy_of_free_electrons_eV": 3.98, "least_unscreened_plasma_energy_over_polarisations_eV": 3.59, "polarisation_of_plasmon_and_onset": "along c", "lowest_plasmon_eV": 20.02, "interband_onset_eV": null, "reflectance_percent": {"450 nm": 42, "550 nm": 46, "633 nm": 42, "650 nm": 42}, "permittivity_at_633_nm": {"ε1": 5.7, "ε2": 14}, "dip_in_reflectance": {"wavelength_nm": 660, "reflectance_percent": 42}, "interband_ε2": {"0.5 eV": 30, "0.75 eV": 28, "1 eV": 28, "1.25 eV": 24, "1.5 eV": 16, "2 eV": 14, "3 eV": 13, "5 eV": 12}, "colour_CIELAB": {"L*": 73, "a*": -4, "b*": 2, "C*": 5}, "sunlight_absorbed_by_an_opaque_piece_percent": 49, "daylight_through_a_10_nm_film_percent": 28, "width_of_hyperbolic_range_eV": 0.0, "absorption_of_a_small_sphere_in_water_um2_per_um3": {"400 to 700 nm": 14, "700 to 1350 nm": 7.3}, "mean_interband_ε2_from_800_to_2500_nm": 26}, "structure": {"cell": {"a": 3.509, "c": 5.942}, "sites": [["Ti", "2a", 0, 0, 0], ["P", "2c", "1/3", "2/3", 0.25]], "relaxed_in": "r²SCAN", "starting_structure": "a calculated one from the Alexandria database"}, "ground_state": {"method": "r²SCAN", "program": "dft", "energy_above_hull_meV_per_atom": 47, "magnetic_order": "none"}, "notes_on_the_results": {"notes": ["The free electrons' plasma energy is 3.98 eV (3.6 across c and 4.7 along c). The plasmon is given for light polarised along c, where the crystal conducts best. That polarisation's ε₁ first rises through zero at 0.76 eV, but with an ε₂ of 26 that is too damped to count as a plasmon. The lowest zero that is sharp, or has little loss, is the plasmon at 20.02 eV.", "Up to 8 eV, the mean ε₂ of the transitions between bands has local peaks of 17 at 2.3 eV, 11 at 4.9 eV and 8.2 at 7.2 eV. For light polarised along c, the ε₂ of the transitions between bands is already over 1 at 0.3 eV, the lowest energy that is looked at, so no onset is given. A clear window, in which it stays under 1 just above the plasmon, is looked for only where the plasmon lies under 5 eV.", "At 633 nm, depending on the polarisation, it reflects 40% across c and 48% along c, a contrast of 8 points.", "The absorption of a small sphere of it in water has no strong, clear peak between 0.5 and 5 eV, but rises to 40 μm² per μm³ by 5 eV. The sphere's plasmon needs ε₁ near −3.5 and a small ε₂.", "From 4.78 eV to 5.86 eV, ε₁ is negative for one polarisation and positive for another, and that is the widest of several such stretches. But to count as hyperbolic it has to be larger in size than ε₂ in both, and no such range is 0.05 eV wide. Within that stretch it comes nearest at 5.60 eV, where ε is 2.4 + 9.7i across c and −4.2 + 7.4i along c.", "The remaining notes are on the crystal's structure and ground state.", "The crystal lies 47 meV per atom above another structure of this formula, a measured one (COD 9008969) in space group P6_3/mmc too but with its atoms arranged differently."]}, "run_times": {"this_property": ["r²SCAN single point with independent-particle optics (4 atoms, 1,152 k-points, 48 bands, k·p interpolation between the k-points): 25 s on 4 vCPUs (Intel Xeon)."]}}